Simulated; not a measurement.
{"material": "amorphous Ge₃₉Sb₁₆Te₄₅", "family": "selector and phase-change alloys", "design": {"base": "Te", "second": "Ge", "second_percent": 39, "third": "Sb", "third_percent": 16, "fourth": null, "fourth_percent": 0}, "nominal_atomic_percent": {"Ge": 39.0, "Sb": 16.0, "Te": 45.0}, "method": "One cell of this glass, which learned potentials quenched from the melt and DFT then relaxed. One cell's values scatter about the glass's. The melts were cooled under a load, which was chosen to bring six trial glasses near their measured densities. So fast a quench leaves more disorder than a real glass has, and the composition may really crystallise or unmix. The cells were relaxed in r²SCAN+rVV10 at one k-point, without spin, first by VASP and then more tightly by our DFT code, which moved this cell's atoms by up to 1.06 Å. The density, the neighbours, the spectrum and HSE06's levels are our DFT code's, of the cells as it left them. The moduli, the formation energy and any dielectric constant are VASP's, of the cells as VASP had left them. A cell counts as relaxed if no force is over 0.15 eV/Å. A learned potential proposes how the ions follow a strain or a field, and directions in which it slides are pinned. That can leave one cell's modulus a fifth too high. The moduli are Voigt's averages, an upper bound. Neighbours are counted within 0.4 Å of the sum of their covalent radii but not across four-membered rings, and their means are over the atoms. The mean bond length averages each kind of bond's median. The formation energy is from the elements' crystals and molecules, whose runs had their own cutoff and k-meshes, with no correction. The electrons' responses are plain r²SCAN's. The spectrum is our DFT code's, of independent electrons on a 2×2×2 mesh, with the empty bands raised by HSE06's shift. Tauc's line is fitted where α is 100,000 to 400,000 per cm. The index is at 1550 nm, from that spectrum alone. The index leaves out the defects' absorption, below the Tauc gap or under 0.25 eV in r²SCAN. A nearly gapless cell's index can be a fifth from the others'. In plain r²SCAN this cell's gap is 0.36 eV at Γ, but 0.18 eV on the spectrum's mesh, so a gap at Γ overstates its band gap.", "check_against_measurements": {"summary": "Against measurements on chalcogenide films and glasses, this method's mean error, and its root-mean-square error in a change, were: density 3% low and 4% (32 cases, and 1 with no value); Young's modulus 14% low and 20% (32 cases); index 7% high and 11% (18 cases); dielectric constant κ 4% high and 24% (8 cases, and 2 with no value); Tauc gap 22% low and 29% (27 cases). Over amorphous materials of all sorts, they were 1% high and 2% for 50 bond lengths, and 1% high and 13% for 53 coordination numbers. Between like materials the Tauc gap did no better than predicting no change. There were too few cases to judge dielectric constant κ. No formation energy or thermal conductivity was compared. The check didn't have our DFT code's relaxation, spectra and levels, so the errors with those are untested.", "properties": {"density": {"bar": "met", "least_change_taken_as_resolved": "10%"}, "Young's modulus": {"bar": "missed, with an error in a change of 20%, against a bar of 13% and 44% for predicting no change", "least_change_taken_as_resolved": "22%"}, "refractive index": {"bar": "missed, with an error in a change of 11%, against a bar of 3.5% and 22% for predicting no change", "least_change_taken_as_resolved": "13%"}, "mean bond length": {"bar": "missed, with an error in a change of 2.7% among films, against a bar of 2% and 22% for predicting no change", "least_change_taken_as_resolved": "4%"}, "mean coordination number": {"bar": "missed, with an error in a change of 13% (15% among films), against a bar of 10% and 69% for predicting no change", "least_change_taken_as_resolved": "17%"}}, "failed": {"Tauc gap, between like materials": "an error in a change of 29%, against a bar of 9% and 24% for predicting no change"}}, "atoms_in_the_cell": {"Ge": 39, "Sb": 16, "Te": 45}, "density_g_per_cm3": 5.561, "youngs_modulus_gpa": null, "mean_coordination": 3.02, "mean_bond_length_angstrom": 2.712, "formation_energy_ev_per_atom": 0.075, "refractive_index": 4.618, "tauc_gap_ev": 0.578, "bulk_modulus_gpa": null, "shear_modulus_gpa": null, "hse06_gap_between_levels_at_gamma_ev": 0.543, "failures": ["It gave no response to a field. As VASP had left it, its gap in r²SCAN is under 0.25 eV, which is too narrow for a finite field."], "structure_from_the_learned_potential": {"cubic_cell_side_angstrom": 14.515, "positions_angstrom": {"Ge": [[8.66, 3.796, 12.528], [10.166, 1.886, 8.248], [5.235, 11.835, 14.095], [0.4, 10.277, 7.891], [0.983, 9.406, 2.159], [1.562, 13.608, 1.874], [4.093, 4.779, 9.036], [9.334, 11.233, 0.282], [9.569, 1.187, 6.02], [4.327, 8.923, 6.934], [12.262, 10.847, 5.396], [9.58, 2.524, 1.847], [4.558, 7.314, 3.218], [13.023, 4.923, 6.558], [7.672, 8.162, 13.259], [1.484, 1.456, 9.523], [9.877, 5.291, 9.223], [12.092, 13.616, 11.031], [1.493, 2.534, 11.73], [9.417, 3.018, 4.378], [10.726, 5.862, 7.016], [8.942, 5.259, 5.386], [11.516, 3.794, 0.799], [4.209, 14.363, 3.964], [3.705, 2.345, 12.885], [4.636, 11.747, 3.946], [3.915, 0.016, 11.852], [11.89, 5.147, 2.797], [1.431, 9.134, 4.651], [0.219, 13.783, 14.301], [6.651, 11.433, 10.8], [13.794, 2.806, 0.759], [10.988, 12.288, 7.245], [5.93, 5.416, 0.447], [2.736, 3.31, 5.591], [0.864, 4.919, 11.351], [11.142, 10.647, 1.926], [14.355, 1.535, 13.232], [14.266, 9.442, 14.349]], "Sb": [[2.041, 8.747, 11.425], [1.398, 12.228, 9.862], [6.296, 5.903, 5.752], [0.157, 14.174, 4.093], [1.033, 3.724, 2.632], [8.687, 7.531, 9.835], [10.054, 9.413, 12.921], [11.803, 4.441, 10.843], [7.756, 10.072, 7.357], [2.514, 4.924, 0.436], [6.305, 1.455, 4.391], [7.002, 11.194, 1.64], [8.774, 12.03, 5.525], [13.73, 8.252, 11.739], [13.774, 6.233, 9.628], [9.803, 14.328, 1.946]], "Te": [[6.419, 13.672, 12.235], [11.952, 1.466, 12.31], [10.174, 9.708, 4.221], [6.196, 6.789, 8.502], [5.229, 3.188, 6.655], [3.566, 14.392, 9.204], [3.345, 0.946, 1.667], [6.508, 8.959, 5.047], [8.191, 3.388, 8.907], [12.111, 3.205, 4.569], [9.646, 6.391, 3.137], [12.004, 8.406, 0.873], [14.233, 6.203, 3.144], [13.401, 11.6, 3.098], [13.064, 11.799, 13.859], [2.932, 7.689, 1.049], [9.217, 11.052, 10.656], [12.922, 0.494, 1.786], [7.442, 3.099, 0.375], [9.736, 13.563, 13.735], [5.406, 11.412, 8.475], [7.083, 7.787, 1.231], [13.235, 10.482, 10.003], [2.941, 11.3, 1.779], [9.872, 14.165, 9.514], [11.584, 14.201, 5.466], [10.58, 8.385, 7.683], [12.586, 2.879, 8.394], [1.94, 8.241, 8.675], [5.22, 3.042, 10.788], [14.473, 5.61, 13.718], [4.963, 4.666, 2.864], [6.904, 14.053, 1.874], [2.815, 6.972, 5.338], [2.758, 11.162, 5.854], [2.426, 0.598, 5.787], [13.69, 8.639, 6.009], [1.588, 3.637, 8.063], [14.044, 14.207, 9.003], [2.259, 12.553, 12.646], [3.224, 6.126, 11.501], [10.546, 5.487, 13.562], [7.014, 5.934, 11.982], [7.314, 0.004, 6.629], [5.553, 9.631, 12.404]]}}, "structure_relaxed_by_dft": {"cubic_cell_side_angstrom": 14.647, "positions_angstrom": {"Ge": [[8.705, 4.113, 12.636], [10.105, 1.658, 8.1], [5.254, 12.316, 14.366], [14.58, 10.615, 8.04], [1.11, 9.569, 2.4], [1.55, 13.759, 1.736], [3.516, 5.396, 9.242], [9.401, 11.422, 0.328], [9.596, 0.838, 5.808], [4.553, 8.779, 7.112], [12.5, 10.837, 5.588], [9.607, 2.601, 1.726], [4.609, 7.467, 3.318], [12.855, 4.748, 6.53], [7.474, 8.488, 13.484], [1.602, 1.556, 9.529], [9.88, 5.06, 9.396], [12.654, 13.653, 10.797], [1.582, 2.611, 11.8], [9.39, 2.818, 4.273], [10.529, 5.525, 7.11], [8.81, 4.937, 5.458], [11.463, 4.007, 0.754], [4.312, 14.469, 3.8], [3.807, 2.578, 12.949], [4.735, 11.828, 3.876], [4.084, 0.198, 11.909], [11.832, 5.229, 2.857], [1.556, 9.118, 4.886], [14.55, 14.055, 14.556], [6.583, 11.59, 11.095], [13.801, 3.123, 0.509], [11.744, 12.408, 7.659], [6.006, 5.615, 0.497], [2.8, 3.006, 5.494], [0.872, 5.0, 11.56], [11.419, 11.516, 1.863], [14.472, 1.599, 13.255], [14.287, 9.398, 0.217]], "Sb": [[1.393, 8.949, 11.918], [2.735, 12.441, 9.236], [6.17, 5.623, 5.793], [0.134, 14.36, 3.974], [0.711, 3.744, 2.679], [9.205, 7.35, 10.438], [9.919, 9.518, 13.131], [12.151, 4.237, 10.573], [8.148, 9.347, 7.921], [2.507, 4.872, 0.683], [6.314, 1.564, 4.16], [7.038, 11.524, 1.611], [9.293, 11.705, 6.623], [13.278, 8.082, 11.63], [14.08, 6.207, 9.607], [9.814, 14.536, 1.77]], "Te": [[6.567, 13.909, 12.346], [12.158, 1.3, 12.176], [10.215, 10.336, 4.264], [5.96, 6.56, 8.462], [5.33, 2.939, 6.583], [4.038, 0.494, 9.246], [3.303, 0.996, 1.581], [6.726, 8.989, 5.426], [8.233, 3.05, 9.224], [12.101, 3.139, 4.46], [9.763, 6.592, 3.646], [11.959, 8.885, 1.386], [14.189, 6.308, 3.068], [14.125, 11.633, 3.616], [13.307, 11.816, 13.996], [2.916, 7.669, 1.159], [9.124, 11.054, 10.908], [12.973, 0.562, 1.724], [7.458, 3.288, 0.341], [9.882, 13.696, 13.766], [5.601, 11.518, 8.719], [7.336, 7.814, 1.325], [12.742, 10.329, 9.958], [2.98, 11.441, 1.71], [10.177, 14.14, 9.541], [11.823, 14.181, 5.563], [10.753, 8.094, 7.546], [12.599, 2.609, 8.228], [1.967, 9.203, 9.175], [4.946, 3.592, 10.728], [14.587, 5.619, 13.961], [4.883, 4.813, 2.814], [6.896, 14.388, 1.571], [2.927, 6.948, 5.532], [2.91, 11.187, 5.856], [2.627, 0.297, 5.785], [13.918, 8.582, 6.192], [1.38, 3.489, 7.798], [0.019, 14.196, 8.871], [2.567, 12.658, 12.065], [3.029, 6.552, 11.852], [10.66, 5.722, 13.602], [7.032, 6.266, 12.063], [7.423, 14.062, 5.751], [5.315, 9.96, 12.763]]}}, "structure_as_vasp_had_left_it": {"cubic_cell_side_angstrom": 14.667, "positions_angstrom": {"Ge": [[8.748, 3.898, 12.641], [10.264, 1.885, 8.235], [5.31, 12.059, 14.226], [0.31, 10.409, 8.038], [1.075, 9.716, 2.375], [1.655, 13.844, 1.82], [3.779, 5.144, 9.205], [9.432, 11.147, 0.193], [9.717, 1.111, 5.989], [4.486, 8.987, 7.033], [12.503, 10.854, 5.599], [9.625, 2.461, 1.782], [4.629, 7.386, 3.238], [13.054, 4.867, 6.559], [7.543, 8.262, 13.271], [1.484, 1.543, 9.613], [9.962, 5.323, 9.353], [12.266, 13.628, 11.097], [1.536, 2.557, 11.874], [9.413, 2.953, 4.346], [10.774, 5.814, 7.103], [8.959, 5.115, 5.547], [11.495, 3.917, 0.797], [4.311, 14.548, 4.028], [3.812, 2.538, 12.97], [4.786, 11.933, 3.954], [4.031, 0.129, 12.027], [11.907, 5.217, 2.859], [1.559, 9.157, 4.816], [0.024, 14.09, 14.621], [6.657, 11.635, 10.858], [13.845, 3.086, 0.552], [11.342, 12.452, 7.552], [5.983, 5.455, 0.394], [2.704, 3.152, 5.589], [0.776, 4.924, 11.647], [11.395, 11.334, 1.79], [14.491, 1.56, 13.335], [14.491, 9.528, 0.044]], "Sb": [[1.876, 8.832, 11.637], [1.811, 12.538, 9.761], [6.327, 5.933, 5.783], [0.132, 14.427, 4.006], [0.747, 3.687, 2.72], [8.758, 7.604, 9.892], [9.985, 9.337, 12.824], [11.879, 4.428, 10.988], [7.912, 10.067, 7.542], [2.569, 4.801, 0.718], [6.371, 1.576, 4.53], [7.046, 11.217, 1.499], [9.148, 12.031, 5.833], [13.669, 8.278, 11.868], [13.885, 6.221, 9.864], [9.868, 14.339, 1.775]], "Te": [[6.54, 13.881, 12.342], [12.103, 1.304, 12.43], [10.425, 10.052, 4.123], [6.177, 6.705, 8.483], [5.223, 3.163, 6.656], [3.763, 0.158, 9.344], [3.471, 1.014, 1.706], [6.682, 8.997, 5.198], [8.276, 3.368, 8.961], [12.154, 3.195, 4.553], [9.726, 6.502, 3.434], [12.188, 8.814, 1.149], [14.287, 6.272, 3.068], [14.08, 11.7, 3.562], [13.346, 11.924, 14.037], [2.899, 7.612, 1.136], [9.294, 11.176, 10.812], [12.993, 0.548, 1.753], [7.46, 3.119, 0.344], [9.774, 13.505, 13.748], [5.58, 11.705, 8.395], [7.292, 7.723, 1.134], [13.203, 10.422, 10.047], [3.059, 11.504, 1.796], [10.028, 14.306, 9.546], [11.799, 14.278, 5.581], [10.744, 8.368, 7.714], [12.686, 2.862, 8.478], [1.949, 8.427, 8.866], [5.028, 3.166, 10.636], [14.643, 5.642, 14.045], [4.893, 4.713, 2.802], [6.951, 14.086, 1.803], [2.967, 6.991, 5.479], [2.957, 11.209, 5.895], [2.529, 0.421, 5.917], [13.931, 8.602, 6.149], [1.499, 3.651, 8.053], [14.301, 14.283, 9.108], [2.278, 12.828, 12.537], [3.109, 6.226, 11.77], [10.572, 5.663, 13.676], [7.03, 5.979, 11.993], [7.425, 14.663, 6.632], [5.467, 9.818, 12.475]]}}, "notes_on_the_results": {"why_null": "Values of youngs_modulus_gpa, bulk_modulus_gpa and shear_modulus_gpa that aren't known to be sound are left out."}, "run_times": ["melt and quench on a learned NEP in LAMMPS, and an anneal on PET-MAD-S 1.6, 6 runs (100 atoms): 805 to 1,457 s each on 4 vCPUs (AMD EPYC, Intel Xeon).", "r²SCAN+rVV10 relaxation in our DFT code, 6 runs (100 atoms): 60 to 139 s each on 8 vCPUs (AMD EPYC).", "r²SCAN optical spectrum and HSE06 levels in our DFT code, 6 runs (100 atoms): 108 to 178 s each on 16 vCPUs (AMD EPYC)."]}